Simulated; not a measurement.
{"formula": "LiNdP4O12", "space_group": "C2/c", "property": "refractive index and optical absorption", "method": {"name": "r²SCAN by independent particles, moved to HSE06's gap, without excitons, local fields, phonons or spin–orbit coupling", "program": "our DFT code"}, "notes": ["The 4f electrons of Nd are held in the core, so every transition from or to them is missing, and the real crystal can absorb light below these onsets.", "The onsets share the error of HSE06's gap. In our tests on 19 crystals other than halides to which it gave over 6 eV, HSE06 missed the measured gap, mostly an edge of absorption, by 0.65 eV on average, and was usually too narrow.", "The remaining notes are on the crystal's structure and ground state.", "Nd is calculated as trivalent, with its 4f electrons held in the core, so their moment and levels are left out. Its PAW file is pslibrary's, regenerated with an added f projector that was set by agreement with VASP.", "The gap in r²SCAN is usually too narrow, but the 4f levels that are left out, above all Pr's and Tb's, can really lie inside a wide gap, and make the real one narrower still."], "caution": "The crystal's structure or ground state is in some doubt; see the notes after the results.", "values": {"refractive_index_at_long_wavelengths": 1.6, "electronic_permittivity": 2.57, "refractive_index_at_589_nm": 1.62, "refractive_index_at_589_nm_by_polarisation": {"along b": 1.61, "nearly perpendicular to the bc plane": 1.61, "at 3° from c": 1.63}, "birefringence_at_long_wavelengths": 0.028, "birefringence_at_589_nm": 0.029, "abbe_number": 79, "onset_of_direct_absorption_at_1_per_μm_eV": 8.33, "onset_above_band_gap_eV": 0.21, "onset_of_direct_absorption_at_10_per_μm_eV": 8.57, "direct_absorption_at_589_nm_per_μm": 0, "efficiency_of_an_ideal_solar_cell_0.5_μm_thick_by_direct_absorption_percent": 0.0}, "measured": ["Measured: refractive index 1.58 (single crystal).", "Measured: refractive index 1.58 (single crystal, at 632.8 nm, approximate)."], "structure": {"cell": {"a": 16.485, "b": 7.066, "c": 9.796, "beta": 126.36}, "sites": [["Li", "4e", 0, 0.2023, 0.25], ["Nd", "4e", 0, 0.7003, 0.25], ["P", "8f", 0.1384, 0.0574, 0.1643], ["P", "8f", 0.1486, 0.3423, 0.5966], ["O", "8f", 0.0655, 0.006, 0.2024], ["O", "8f", 0.0738, 0.4024, 0.4168], ["O", "8f", 0.1144, 0.2207, 0.0502], ["O", "8f", 0.1305, 0.3861, 0.7248], ["O", "8f", 0.1599, 0.1179, 0.5879], ["O", "8f", 0.2438, 0.0864, 0.3454]], "relaxed_in": "r²SCAN", "starting_structure": "a measured one from the Crystallography Open Database"}, "ground_state": {"method": "r²SCAN", "program": "our DFT code", "energy_above_hull_meV_per_atom": 0, "magnetic_order_without_4f_moments": "none"}, "notes_on_the_results": {"notes": ["Every transition is moved up by 1.18 eV, which makes the least direct gap 8.12 eV, as in HSE06. That is also its band gap, to within 0.02 eV.", "The transition across r²SCAN's least direct gap, at Γ, is forbidden or nearly so: its Kane energy 2|p|²/m is under 0.01 eV. The first transition at that point whose mean Kane energy is 1 eV or more lies 0.65 eV higher.", "Some polarisation reaches 1 per μm at 8.30 eV, and at 8.46 eV all of them do, a spread of 0.16 eV. The first polarisation lies at 25° from c and the last at 53° from c, 78° apart.", "Up to 15 eV, the mean ε₂, smoothed, has peaks of 0.80 at 8.7 eV, 2.4 at 9.9 eV and 3.5 at 11.9 eV.", "The remaining notes are on the crystal's structure and ground state.", "Learned potentials relaxed some other structures of this formula and put them higher, and DFT didn't calculate them, so one may still be lower."], "on_the_method": {"known_error": "We have no test with 4f electrons held in the core, and in our tests on 54 other crystals with direct gaps over 1.2 eV, it missed the refractive index measured below the gap by 3% on average."}}, "run_times": {"this_property": ["Our DFT code, HSE06 single point with band energies (36 atoms, 16 k-points, bands at 5 k-points): 3.5 min on 16 vCPUs (AMD EPYC).", "Our DFT code, r²SCAN single point with independent-particle optics, 2 runs (36 atoms, 45 k-points): 21 s (1 k-point for the optics, 87 empty bands) and 4.2 min (125 empty bands) on 16 vCPUs (AMD EPYC).", "Together these used 2.2 vCPU-hours."]}}